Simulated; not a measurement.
{"formula": "Fe5Co6Ge", "space_group": "Immm", "property": "magnetic moments under pressure", "method": {"name": "r²SCAN, from cells of slightly less and more volume with the shape and atoms relaxed, at 0 K", "program": "dft", "known_error": "In our tests of r²SCAN on three strongly magnetic metals, the net moment's fall with pressure was within 12% of the measured one in two of them, but three times too small in YFe₂, and in 29 crystals whose d ln m/d ln V was 1 or more, another meta-GGA found no magnetic order in half, and typically differed by a factor of two in the rest."}, "notes": ["The remaining notes are on the crystal's structure and ground state.", "r²SCAN puts the magnetic metals Cr, Fe and Co too low in energy beside many of their compounds, so one that has been made can seem unstable, most of all where that element is among its competing phases.", "r²SCAN can give a metal moments that are too large, or that the real one lacks, and can choose the wrong order."], "structure": {"cell": {"a": 4.028, "b": 5.689, "c": 12.088}, "sites": [["Fe", "2a", 0, 0, 0], ["Fe", "4i", 0, 0, 0.3329], ["Fe", "4j", 0.5, 0, 0.1669], ["Co", "4h", 0, 0.2543, 0.5], ["Co", "8l", 0, 0.2475, 0.1684], ["Ge", "2d", 0.5, 0, 0.5]], "relaxed_in": "r²SCAN", "starting_structure": "a calculated one from the Alexandria database"}, "values": {"log_moment_slope_with_log_volume": 0.38, "hydrostatic_bulk_modulus_GPa": 195}, "ground_state": {"method": "r²SCAN", "program": "dft", "energy_above_hull_meV_per_atom": 5, "magnetic_order": "ferromagnetic"}, "notes_on_the_results": {"notes": ["With 2% less and more volume (steps of 0.02 in ln V), and the shape and atoms relaxed, in the same magnetic order, the pressure changes by +4.09 and −3.72 GPa, which is a bulk modulus of 195 GPa. Each 1% of volume changes a by 0.33%, b by 0.34% and c by 0.33%.", "The integral of the spin density's size, which is 2.35 μB per atom, changes by −0.77% when squeezed and by +0.76% when stretched, so d ln m/d ln V is 0.38. The net moment changes by −0.138 and +0.134 μB per formula unit."]}, "run_times": {"this_property": ["r²SCAN relaxation in a fixed cell, 8 runs (12 atoms, 576 k-points, spin-polarised): from 19 s (2 steps) to 37 s (3 steps) on 16 vCPUs (AMD EPYC), summing to 3.7 min."]}}